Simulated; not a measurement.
{"formula": "K4LiCe3Se8", "space_group": "R-3m", "property": "orbital make-up of the electronic states", "method": {"name": "r²SCAN+rVV10, with Löwdin's projections of the states", "program": "our DFT code", "known_error": "In our tests on 61 crystals, our DFT code and VASP agreed within 0.05 eV on a centre and 1 point on a share nine times in ten, but another choice of orbitals often changes a share by 10 to 60% of itself, and typically moves a centre by 0.1 eV, or by 0.3 for an early metal's d and 0.7 for a metal's p."}, "notes": ["Our DFT code projects the states on free atoms' orbitals, made orthogonal by Löwdin's method, and our own script averages over energy, so counts and shares are approximate.", "A shell's centre is the mean energy of the middle 80% of its filled states, over all its element's atoms, and its marks are the means around their 10% and 90% points. Its count includes its share of the bonds, so a formally empty shell has one too.", "Energies are from the Fermi level, and states are counted down to −12 eV, or −17 for K 3p, Ce 5d and Se 4p. A shell may have gaps between its marks, so its centre is a mean and needn't be a level. Weight in a distant band can pull a mark far out, and the centre too.", "Densities of states are of both spins, and are converged to about 5%, except beside narrow peaks and in dips. Those at the Fermi level are averaged over about 0.1 eV, so beside a steep edge they take in its tail.", "The empty d shell of K isn't projected on, though those of Ca, Sr and Ba are. So the other atoms' figures take in part of that weight, and can read up to about a fifth higher than they would beside one of those three.", "Most metals' empty p shells aren't projected on, so their neighbours' counts and shares take in part of that weight.", "The d shell of Ce is wide enough to take in part of the neighbours' states, so its weight in the filled states and at the Fermi level can be too high.", "These states are calculated without spin–orbit coupling, which would split Ce 4f and Se 4p.", "The remaining notes are on the crystal's structure and ground state.", "r²SCAN leaves the 4f electron of trivalent Ce at the Fermi level, which can make an insulator a metal. A partly filled 4f shell has several states in r²SCAN, and a calculation can end in one that is up to 0.1 eV per atom above the lowest.", "r²SCAN+rVV10 can give a metal moments that are too large, or that the real one lacks, and can choose the wrong order."], "caution": "The crystal's structure or ground state is in some doubt; see the notes after the results.", "values": {"filled_shells": {"K 3p": {"electrons_per_atom": 6.0, "centre_eV": -13.71, "lower_mark_eV": -13.9, "upper_mark_eV": -13.3}, "Ce 5d": {"electrons_per_atom": 2.0, "centre_eV": null, "lower_mark_eV": null, "upper_mark_eV": -1.7}, "Ce 4f": {"electrons_per_atom": 1.0, "centre_eV": -0.93, "lower_mark_eV": -2.0, "upper_mark_eV": 0.0}, "Se 4p": {"electrons_per_atom": 4.8, "centre_eV": -1.97, "lower_mark_eV": -3.0, "upper_mark_eV": -1.0}}, "states_at_the_fermi_level_per_eV_per_atom": 0.92, "mean_states_per_eV_per_atom_in_ranges_from_the_fermi_level": {"−1.5 to 0 eV": 0.67, "−0.3 to 0 eV": 0.21, "0 to 0.3 eV": 0.42, "0 to 1.5 eV": 1.71}, "shares_at_the_fermi_level_percent": {"Ce 4f": 100}, "states_at_the_fermi_level_per_eV_per_atom_of_its_element": {"Ce 5d": 0.005, "Ce 4f": 4.88, "Se 4p": 0.004}}, "structure": {"cell": {"a": 8.518, "c": 22.465}, "sites": [["K", "3a", 0, 0, 0], ["K", "9e", 0.5, 0, 0], ["Li", "3b", 0, 0, 0.5], ["Ce", "9d", 0.5, 0, 0.5], ["Se", "6c", 0, 0, 0.2378], ["Se", "18h", 0.1633, 0.8367, 0.0984]], "relaxed_in": "r²SCAN+rVV10", "starting_structure": "a calculated one from the Alexandria database"}, "ground_state": {"method": "r²SCAN+rVV10", "program": "our DFT code", "energy_above_hull_meV_per_atom": 27, "magnetic_order": "ferromagnetic", "kind_of_order_is_decided_in_this_method": false}, "notes_on_the_results": {"notes": ["Part of Ce 5d lies far down, among the s bands, which pull its lower mark down to −11.3 eV, and can pull its centre too, which comes out at −3.30 eV, so neither is given as a value.", "Within 1.5 eV of the Fermi level the density of states, per eV and atom and averaged over about 0.1 eV, is highest (5.07) at +0.90 eV. It stays above half of that from +0.78 to +1.13 eV. Unaveraged, it is under 0.002, as in a gap or a very light band, from about −0.72 to −0.07 eV.", "The remaining notes are on the crystal's structure and ground state.", "The magnetic order is undecided, since the lowest states are too close to rank with confidence.", "The ground state's Fermi level lies less than 0.1 eV above a gap of about 0.7 eV, with 1 electron between them for every 16 atoms, and less than 0.1 eV below a gap of about 0.4 eV, with 2 holes between them for every 16 atoms."]}, "run_times": {"this_property": ["Our DFT code, r²SCAN+rVV10 single point with density of states (16 atoms, 5×5×5 k-mesh, 10×10×10 k-mesh for the density of states, spin-polarised): 8.1 min on 16 vCPUs (Intel Xeon)."]}}